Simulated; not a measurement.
{"formula": "SeO2", "space_group": "P4_12_12", "property": "band gap under pressure", "method": {"name": "r²SCAN, from cells of slightly less and more volume with the shape and atoms relaxed, at 0 K", "program": "dft", "known_error": "In our tests of r²SCAN on nine mostly stiff crystals without moments, the gap's dE/d ln V was on average 1.0 eV from the measured one and its dE/dP 7 meV per GPa, though a soft crystal's error per GPa can be many times that."}, "notes": ["The remaining notes are on the crystal's structure and ground state.", "The gap in r²SCAN is typically 20 to 30% too narrow, by our tests."], "caution": "Some of these results are doubtful; see the notes after them.", "values": {"gap_slope_with_pressure_meV_per_GPa": 120, "gap_slope_with_log_volume_eV": -2.41, "least_direct_gap_slope_with_log_volume_eV": -2.41, "hydrostatic_bulk_modulus_GPa": 20.0}, "structure": {"cell": {"a": 4.967, "c": 7.152}, "sites": [["Se", "4a", 0.0624, 0.0624, 0], ["O", "8b", 0.1452, 0.253, 0.183]], "relaxed_in": "r²SCAN", "starting_structure": "a calculated one from the Alexandria database"}, "ground_state": {"method": "r²SCAN", "program": "dft", "energy_above_hull_meV_per_atom": 57, "band_gap_eV": 2.89, "magnetic_order": "none"}, "notes_on_the_results": {"notes": ["With 2% less and more volume (steps of 0.02 in ln V), and the shape and atoms relaxed, the pressure changes by +0.43 and −0.37 GPa, which is a bulk modulus of 20.0 GPa. Each 1% of volume changes a by 0.43% and c by 0.15%.", "The r²SCAN gap changes by +51 meV when squeezed and by −46 meV when stretched, so dE/d ln V is −2.41 eV and dE/dP is 120.3 meV per GPa.", "The gap stays direct, so the least direct gap has nearly the same slope.", "A small strain leads to a lower energy, so the structure may be unstable, and these results are for it with its symmetry kept.", "The remaining notes are on the crystal's structure and ground state.", "The crystal lies 57 meV per atom above another structure of this formula, a measured one (COD 9008418) in space group P4_2/mbc, whose strongest bonds, judged by their lengths, form chains."]}, "run_times": {"this_property": ["r²SCAN relaxation in a fixed cell, 7 runs (12 atoms, 216 k-points): from 5 s (1 step) to 15 s (4 steps) on 16 vCPUs (AMD EPYC), summing to 62 s.", "r²SCAN single point with band energies, 3 runs (12 atoms, 64 k-points): from 11 s (bands at 29 k-points) to 13 s (bands at 34 k-points) on 4 vCPUs (AMD EPYC), summing to 35 s.", "Together these used 19 vCPU-minutes."]}}